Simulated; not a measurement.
{"formula": "Mg2Pb", "space_group": "Fm-3m", "property": "sound speeds, the Debye temperature, and rough estimates of the thermal conductivity", "method": {"name": "Christoffel's equation for sound, starting from the crystal as relaxed in AM05", "program": "VASP 6.6.1", "run_in": "AM05", "by_quantity": ["Debye temperature, longitudinal speed of sound, transverse speed of sound: AM05, from the elastic constants"], "in_general": "The elastic constants, from strained cells in the ground state's own method, give the speeds and the Debye temperature. Cahill's model gives the conductivity of a glass, and Slack's formula a rough one for the crystal, with no scattering calculated and the anharmonicity guessed from Poisson's ratio. In our test on 51 measured crystals, with r²SCAN's elastic constants, Slack's was typically off by a factor of 2.6, either way. The ground state's own program gives the stresses. Our own scripts fit the elastic constants to them, and apply the published formulas."}, "structure": {"cell": {"a": 6.85}, "sites": [["Mg", "8c", 0.25, 0.25, 0.25], ["Pb", "4a", 0, 0, 0]], "relaxed_in": "AM05", "starting_structure": "a measured one from the Crystallography Open Database"}, "values": {"longitudinal_sound_speed_of_a_polycrystal_in_km/s": 3.66, "shear_sound_speed_of_a_polycrystal_in_km/s": 2.17, "Debye_mean_of_the_sound_speeds_in_km/s": 2.39, "highest_sound_speed_in_any_direction_in_km/s": 3.77, "lowest_sound_speed_in_any_direction_in_km/s": 1.98, "acoustic_impedance_of_a_polycrystal_in_MRayl": 19.3, "Debye_temperature_from_the_elastic_constants_in_K": 238, "least_lattice_thermal_conductivity_at_300_K_by_Cahill's_model_in_W/(m_K)": 0.48, "lattice_thermal_conductivity_at_300_K_by_Slack's_formula_in_W/(m_K)": null}, "notes_on_the_results": {"notes": ["Sound, from the elastic constants by VASP's AM05: in a polycrystal 3.66 km/s lengthwise and 2.17 in shear, from a bulk modulus of 37.7 GPa, a shear modulus of 24.8 GPa and a density of 5.29 g/cm³. Its acoustic impedance is 19.3 MRayl.", "The three waves' speeds in km/s are 3.51, 2.30 and 2.30 along a. Over all directions they range from 1.98 to 3.77.", "Debye temperature: 238 K, from a mean speed of 2.39 km/s, which is over the single crystal's directions and weights the slowest waves most.", "Cahill's model gives 0.48 W/(m K) at 300 K for the conductivity that its lattice would have as a glass, which is roughly the least that it could have.", "In AM05 it is a metal, whose electrons carry and scatter heat, so Slack's estimate is left out."]}, "run_times": {"this_calculation": ["The learned potential PET-OMat, finite-difference Hessian to precondition DFT's relaxation, 2 runs (3 atoms): 7 to 8 s each on 4 vCPUs (AMD EPYC).", "VASP, AM05 relaxation in a fixed cell for the elastic constants, 2 runs (3 atoms, 15×15×15 k-mesh, 3 steps): 2.7 to 4.6 min each on 16 vCPUs.", "Together these used 2.0 vCPU-hours."]}}